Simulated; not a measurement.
{"subject": "Diffusion of one Ge adatom on monolayer MoTe₂", "series": ["Adatoms on monolayer MoTe₂, in which the adatom changes", "Ge adatoms on free-standing monolayers, in which the monolayer changes"], "substrate": "The cell has Mo₁₆Te₃₂ and one adatom, in 14.16 × 14.16 Å at 60°, and is 19.1 Å high. The sheet is free-standing, with no atom held, and its unstrained r²SCAN+rVV10 lattice constant is 3.540 Å. The clean slab was relaxed in each semilocal method, also from one random shake, which found nothing lower by over 0.02 eV.", "method": {"r²SCAN+rVV10": "Plane-wave PAW in the DFT code, with a cutoff of 450 eV (the middle of a smooth one), 2 × 2 k-points centred on Γ, Gaussian smearing of 0.01 eV extrapolated to zero, and a dipole correction. Spin is collinear, with a free moment. Each site and saddle is converged to 0.03 eV/Å on DFT's own forces, and each saddle's DFT curvature along its path is negative or nearly zero, unless a doubt says otherwise. Forces had an SCF tolerance of 1e-6 eV an atom, which is looser than the default. Each energy had the default, and the program's search for lower electronic states.", "rev-vdW-DF2": "Converged in the same way at its own lattice constant (-0.0%), with a cutoff of 420 eV. r²SCAN+rVV10's points didn't give its barriers, so it had a search of its own, from those paths.", "PBEsol": "Converged in the same way at its own lattice constant (-1.4%), with a cutoff of 420 eV. r²SCAN+rVV10's points didn't give its barriers, so it had a search of its own, from those paths.", "HSE06+D3(BJ)": "Single points on r²SCAN+rVV10's structures, at 420 eV, with the search for lower electronic states. D3 has its published weights, under which its coefficients can jump along a path, so the barriers are HSE06's without it. Only each route's highest saddle was repeated.", "search": "The learned potential PET-MAD-S v1.6.0, corrected to this case's 21 r²SCAN+rVV10 points, proposed the structures. From 8 unlike places it found 1 site and traced 1 path between sites. Exchange with the surface's atoms isn't covered. Every energy here is DFT's, but which sites a saddle joins, and the stability of each point in other directions, rest on that corrected potential.", "left_out": "The energies have no zero-point or thermal part, and no spin–orbit coupling. The cell is neutral, and the surface has no defects but those named."}, "known_errors": ["Against 87 measured barriers on flat faces, mostly of metals, r²SCAN+rVV10's median error is 26% (0.08 eV), more often too high than too low, which misses our mark of 20%. Between cases that share an adatom or a substrate and differ by over 0.1 eV, it has the right order in 169 of 186 pairs, with a mean error of 47% of the mean difference. The measurements have errors too, and those of different laboratories sometimes differ severalfold. Only 9 of them aren't on metals (Ge(001), Si(001), TiO2(110), graphene), and there the median error is 31% (0.09 eV), or 26% in PBEsol.", "Against 26 measured adsorption energies of metal atoms, nearly all on metals, r²SCAN+rVV10's median error is 26% (0.53 eV; always guessing the measured median gives 15%), and it binds too strongly in 21. That misses our mark of 10%.", "A harder search from other starts, begun on another potential, was made for 10 random cases of this sort. It changed 1 of 8 barriers by over 0.03 eV (+0.03 eV), and 1 more had a value in only one of the searches. Rearranged structures are only met by chance, and it met one over 0.1 eV below the usual search's lowest in none of those cases. In one its lowest site was 0.4 eV (15%) higher.", "In 5 random cases on sheets, a wider cell changed barriers by a mean of 0.01 eV (2% of their mean size) and at most 0.02 eV, and adsorption energies by a mean of 0.03 eV (1% of their mean size) and at most 0.08 eV. In 1 case the larger cell gave no barrier."], "meanings": "An adsorption energy is from the clean slab and the free atom, and is negative where the atom binds. A barrier for hopping is the highest saddle on the lowest route that was found from the adatom's lowest site to a copy of it, less that site's energy. A structure counts as rearranged, and not as a site, if an atom of the slab has left its place, or if the adatom lies over 2 Å below where it would touch the slab from above (by covalent radii).", "doubts": ["Some of these results are doubtful; see the notes after them."], "energies_eV": {"barrier for hopping, in the easiest direction": {"r²SCAN+rVV10": 0.135, "rev-vdW-DF2": 0.09, "PBEsol": 0.071, "HSE06": 0.109}, "adsorption energy": {"r²SCAN+rVV10": -1.326, "rev-vdW-DF2": -1.287, "PBEsol": -1.47, "HSE06+D3(BJ)": -1.485}}, "agreement_between_methods": ["The barrier for hopping spans 0.064 eV among these 4 methods, or 63% of their mean size.", "The adsorption energy spans 0.198 eV among these 4 methods, or 14% of their mean size.", "They agree on the sign of each energy that more than one of them gives."], "rates_per_second": {"about": "At 25, 100, 250 and 400 °C, for crossing one copy of that saddle from the site that its barrier counts from, by transition-state theory with no tunnelling or recrossing. Every method takes r²SCAN+rVV10's prefactors, which treat the adatom alone, on a held slab, as a quantum harmonic oscillator. The prefactors haven't been checked against measurements, and an error of 0.1 eV in a barrier changes a rate 49-fold at 25 °C and 5.6-fold at 400 °C.", "hopping, in the easiest direction": {"prefactor": "3.2e11, 3.2e11, 3.2e11, 3.2e11 (from vibrations of 0.6, 0.6 and 4.5 THz at the site, and 1.2 and 3.9 THz across the saddle)", "note": "The barrier is under 3 kT from 25 °C in PBEsol, and from 100 °C in rev-vdW-DF2, and from 250 °C in r²SCAN+rVV10 and HSE06. The motion is then no longer by separate hops, and the rate is only a scale.", "r²SCAN+rVV10": "1.7e9, 4.9e9, 1.6e10, 3.2e10", "rev-vdW-DF2": "9.8e9, 2.0e10, 4.4e10, 6.9e10", "PBEsol": "2.0e10, 3.6e10, 6.7e10, 9.5e10", "HSE06": "4.7e9, 1.1e10, 2.9e10, 4.9e10", "fastest_over_slowest": "12, 7.3, 4.1, 3"}}, "routes_in_r²SCAN+rVV10": {"barrier for hopping, in the easiest direction": "Routes of this height span the whole plane. On the corrected potential one of them has 1 move, of 3.5 Å, and advances by (-1.8, -3.1) Å."}, "sites_and_saddles_in_r²SCAN+rVV10": {"lowest site": {"place": "the site above Te", "nearest_neighbours_A": "1 Te at 2.62", "height_over_the_clean_slab's_outermost_atom_A": 2.53, "most_displaced_atom_of_the_slab": "Te, by 0.08 Å", "adatom's_Bader_charge_e": 0.06, "adatom's_Hirshfeld_moment_muB": 1.36, "cell's_moment_muB": 2.0, "highest_filled_and_lowest_empty_level_at_the_sampled_k_points_from_the_vacuum_eV": {"r²SCAN+rVV10": [-4.79, -3.88], "HSE06+D3(BJ)": [-4.91, -3.68]}, "atoms_around_the_adatom_A": "Ge 0.00 0.00 0.00; Te 0.00 0.00 -2.62; Te -3.54 0.00 -2.52; Te -1.77 3.07 -2.52; Te -1.77 -3.07 -2.52; Te 1.77 3.07 -2.52; Te 1.77 -3.07 -2.52; Te 3.54 0.00 -2.52"}, "saddle of the hop": {"energy_over_the_lowest_site_eV": 0.135, "place": "1.0 Å from a bond's middle", "nearest_neighbours_A": "1 Te at 2.76, 1 Te at 2.78", "height_over_the_clean_slab's_outermost_atom_A": 2.15, "most_displaced_atom_of_the_slab": "Mo, by 0.04 Å", "adatom's_Bader_charge_e": 0.19, "adatom's_Hirshfeld_moment_muB": 0.94, "cell's_moment_muB": 2.0, "highest_filled_and_lowest_empty_level_at_the_sampled_k_points_from_the_vacuum_eV": {"r²SCAN+rVV10": [-4.25, -3.83], "HSE06+D3(BJ)": [-4.35, -3.62]}, "adatom's_rough_share_of_the_motion_along_the_path": 0.84, "atoms_around_the_adatom_A": "Ge 0.00 0.00 0.00; Te 1.73 0.03 -2.15; Te -1.77 0.03 -2.14; Te -0.02 -3.07 -2.15; Te -0.02 3.10 -2.13; Mo -0.03 -1.04 -3.95"}}, "in_the_other_searches": {"rev-vdW-DF2": {"lowest site": {"place": "the site above Te", "nearest_neighbours_A": "1 Te at 2.65", "size_of_the_adatom's_moment_muB": 1.32}, "saddle of the easiest hop": {"place": "1.0 Å from the site above Mo", "nearest_neighbours_A": "2 Te at 2.81", "size_of_the_adatom's_moment_muB": 0.92}}, "PBEsol": {"lowest site": {"place": "1.0 Å from the site above Mo", "nearest_neighbours_A": "2 Te at 2.68", "size_of_the_adatom's_moment_muB": 0.0}, "saddle of the easiest hop": {"place": "a bond's middle", "nearest_neighbours_A": "1 Te at 2.62", "size_of_the_adatom's_moment_muB": 1.13}}}, "clean_surface": {"band_edges_on_a_Γ_centred_3x3_mesh_from_the_vacuum_eV": {"r²SCAN+rVV10": [-5.07, -3.9], "HSE06+D3(BJ)": [-5.21, -3.7]}, "the_same_at_the_k_points_of_the_adatom's_runs,_which_can_miss_the_edges": {"r²SCAN+rVV10": [-5.17, -3.78], "HSE06+D3(BJ)": [-5.31, -3.57]}}, "free_atom": {"moment_muB": {"r²SCAN+rVV10": 2.0, "rev-vdW-DF2": 2.0, "PBEsol": 2.0, "HSE06+D3(BJ)": 2.0}}, "notes_on_the_results": {"doubts": ["The search in PBEsol ended with a site or path that DFT hadn't converged and that might change a barrier.", "In PBEsol the spin differs between a site and its saddle. The barrier assumes that it changes freely, and a crossing of the two states elsewhere on the path could lie higher.", "The methods give the adatom unlike spins at its lowest site, with 1.4 μB in r²SCAN+rVV10, 1.3 μB in rev-vdW-DF2, 0.0 μB in PBEsol and 1.4 μB in HSE06+D3(BJ)."]}, "run_times": ["r²SCAN+rVV10 scan of a sheet's lattice constant in the DFT code (3 atoms): 17 s on 8 vCPUs (AMD EPYC).", "r²SCAN+rVV10 relaxation of a clean slab (48 atoms): 219 s on 16 vCPUs (AMD EPYC).", "search for sites and paths on the learned potential PET-MAD-S v1.6.0 (49 atoms): 79 s on 8 vCPUs (AMD EPYC).", "r²SCAN+rVV10 single points that steer the search in the DFT code, 5 runs (49 atoms): 20 to 26 s each on one H100.", "search for sites and paths on the learned potential PET-MAD-S v1.6.0, corrected to the DFT points so far, 12 runs (49 atoms): 57 to 161 s each on 8 vCPUs (AMD EPYC, Intel Xeon).", "r²SCAN+rVV10 points that settle a minimum, and its search for lower states, in the DFT code (49 atoms): 40 s on one H100.", "r²SCAN+rVV10 points that settle a saddle, and its search for lower states, in the DFT code (49 atoms): 74 s on one H100.", "r²SCAN+rVV10 single point of a clean slab, with the search for lower states, in the DFT code (48 atoms): 441 s on 16 vCPUs (Intel Xeon).", "r²SCAN+rVV10 states of a free atom in the DFT code (1 atoms): 199 s on 8 vCPUs (Intel Xeon).", "r²SCAN+rVV10 single point of a clean slab, for its band edges, in the DFT code (48 atoms): 10 s on 32 vCPUs (Intel Xeon).", "r²SCAN+rVV10 single points for the adatom's vibrations in the DFT code, 2 runs (49 atoms): 23 to 25 s each on one H100.", "rev-vdW-DF2 scan of a sheet's lattice constant in the DFT code (3 atoms): 22 s on 8 vCPUs (AMD EPYC).", "rev-vdW-DF2 relaxation of a clean slab, 2 runs (48 atoms): 20 to 241 s each on 16 vCPUs (Intel Xeon 6975P-C, Intel Xeon Platinum 8488C).", "rev-vdW-DF2 single point of a clean slab, with the search for lower states, in the DFT code (48 atoms): 79 s on 16 vCPUs (AMD EPYC).", "rev-vdW-DF2 states of a free atom in the DFT code (1 atoms): 137 s on 8 vCPUs (AMD EPYC 9755).", "rev-vdW-DF2 points that settle a minimum, and its search for lower states, in the DFT code, 2 runs (49 atoms): 29 to 38 s each on one H100.", "rev-vdW-DF2 points that settle a saddle, and its search for lower states, in the DFT code, 4 runs (49 atoms): 37 to 138 s each on one H100.", "rev-vdW-DF2 single points that steer the search in the DFT code, 4 runs (49 atoms): 11 to 22 s each on one H100.", "PBEsol scan of a sheet's lattice constant in the DFT code (3 atoms): 17 s on 8 vCPUs (AMD EPYC).", "PBEsol relaxation of a clean slab, 2 runs (48 atoms): 15 to 191 s each on 16 vCPUs (AMD EPYC, Intel Xeon).", "PBEsol single point of a clean slab, with the search for lower states, in the DFT code (48 atoms): 82 s on 16 vCPUs (Intel Xeon).", "PBEsol states of a free atom in the DFT code (1 atoms): 44 s on 8 vCPUs (Intel Xeon).", "PBEsol points that settle a minimum, and its search for lower states, in the DFT code, 4 runs (49 atoms): 28 to 40 s each on one H100.", "PBEsol points that settle a saddle, and its search for lower states, in the DFT code, 5 runs (49 atoms): 37 to 166 s each on one H100.", "PBEsol single points that steer the search in the DFT code, 3 runs (49 atoms): 11 to 21 s each on one H100.", "HSE06+D3(BJ) single point of a clean slab, with the search for lower states, in the DFT code (48 atoms): 46 s on one H100.", "HSE06+D3(BJ) states of a free atom in the DFT code (1 atoms): 88 s on 8 vCPUs (AMD EPYC).", "HSE06+D3(BJ) single point of a clean slab, for its band edges, in the DFT code (48 atoms): 9 s on one H100.", "HSE06+D3(BJ) single points, with the search for lower states, in the DFT code (49 atoms): 124 s on one H100."]}